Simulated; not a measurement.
{"film": "amorphous In–Ga oxide (In:Ga = 1:1)", "defect": "one added H", "series": "Added H atoms in amorphous In–Ga oxide (In:Ga = 1:1), from site to site", "method": "Plane-wave PAW DFT in our DFT code, at the one k-point (¼, ¼, ¼) and at the film's own fixed lattice. r²SCAN found the structures, with the middle of a smooth cutoff at 330 eV in the searches and then at 540 eV. HSE06, DD-PBE0 and HISS are single points at those structures, at 510 eV. DD-PBE0 has 1/ε∞ = 0.275 of exact exchange, by the film's calculated ε∞, and HISS is a double range-separated hybrid. An even number of electrons was relaxed without spin, and then tested for a lower magnetic state in r²SCAN, but in the hybrids only at saddles with a narrow gap. \"HSE06, relaxed\" is no single point, but has each structure converged again in HSE06. At each charge DFT relaxed starting structures about the site, and for a full shell that stayed there a learned potential proposed more. The lowest form at the site was taken, which needn't be the lowest in the cell. Where hops were searched, it then settled, step by step, into any lower minimum that it reaches with its electrons kept, either over less than 0.2 eV or, if that minimum is no hop away, by a way no higher than its lowest hop. Values are for the settled form unless they say otherwise. H was searched throughout one sphere, of radius 3.5 Å about an O, so its forms lie at different places. At +1 it's a hydroxyl. At −1 it was searched as H⁻ on metal, and separately as a hydroxyl beside two electrons that metals trap within 4.2 Å of the H, and a level takes the lower of those in each method unless it says otherwise. That second search mostly began by drawing two metals together as the O between them made way. It had no learned potential, hops or settling, so how fast its form arises is unknown, and charge 0 wasn't started from it. A hop moves an O or H by over 1.5 Å to another site, or changes what an H is bonded to. It keeps any trapped electrons at every minimum and saddle on its way, and in r²SCAN has a barrier back of at least 0.15 eV. Its barrier is r²SCAN's highest saddle over the start, with no zero-point energy or correction for images. Where it has several, those within 0.1 eV of that one were tested too, and some lower ones, as where its prefactor is large. Its rate adds the waiting time over any of them that lengthens the wait by a quarter or more in some method. An untested one may still be the slowest. A rate is along that one way, and counts no time in any minimum but the start. A hop's end may fall further. A single hop may be undone, so these aren't the activation energies of diffusion. Climbing-image nudged elastic bands (NEBs) ran towards the likeliest neighbouring minima. A saddle was sought at each hump, and any that converged was relaxed down both sides, until saddles, or NEBs with no hump, joined the two ends, or a few rounds had run. The lowest hops found are given, with each sort of end in turn. Rates are from harmonic transition-state theory with quantum modes and no thermal expansion, times Skodje and Truhlar's tunnelling factor for a parabolic barrier. A prefactor is one saddle's rate divided by exp(−barrier/kT), so it includes the zero-point energy, which the barrier leaves out. Every method's rate has r²SCAN's prefactor, in which any other mode within 15 cm⁻¹ of zero counts as 15. The modes are the whole cell's, at the lower cutoff. Structures and charges are r²SCAN's. In, Ga and Zn count as bonded to O within 2.65, 2.35 and 2.5 Å, and to H within 2.45, 2.2 and 2.25. A bond to O is broken or made if it passes that by 0.15 Å on both sides. Coordinates are in Å from the O, the vacant site, the H or the middle of two H.", "film's_making": "The film is modelled by 8 cubic, periodic and stoichiometric cells of 180 atoms, with no surface and no hydrogen of their own. A learned potential cooled each from a melt, at 10 K/ps from 1,900 to 700 K, at no pressure. r²SCAN relaxed the cells to zero pressure, though a cube keeps a shear stress of about 1 GPa, and aged them: it put a vacancy (neutral, and +2) or a proton at each O, or a hydride beside each metal atom, relaxed, undid that and relaxed again, and kept any form that was over 0.04 eV lower with no O–O or metal–metal bond. A wider search can still find lower ones. A sputtered or ALD film isn't made so, and its structure may differ.", "known_errors": "At 34 sites r²SCAN's search was repeated with twice the effort and another seed. Of their 50 lowest barriers, 37 stayed within 0.05 eV. The rest moved by a median of 24%, and three several-fold, mostly as the defect began in another form. At the full cutoff and with opposite finite differences, 12 hops' r²SCAN prefactors moved by 0.08 of a decade (root mean square; 20%), but the harmonic approximation itself wasn't tested. Converged again in cells eight times as large, in r²SCAN at the lower cutoff, 61 barriers moved by 0.10 eV (root mean square; 12% of their mean), and most where the defect rearranges the film widely. Nine more had saddles whose filled level lay over r²SCAN's conduction edge or within 0.3 eV of it, and at least four of those ionised. Even with their electrons kept at the defect, the nine fell by 25% on average (17% in HSE06 at those structures), and two by over 75%. At the same structures, 31 r²SCAN barriers differed in VASP by 0.05 eV (root mean square; 6%). Against the RPA at the same structures, 36 barriers of defects with H were on average 12% lower in r²SCAN, and 7 to 8% in HSE06 and DD-PBE0, while HISS's scattered by 12%. For 24 of bare vacancies, the root mean square difference was 5% in HSE06 and DD-PBE0, 10% in r²SCAN and 14% in HISS. ", "lab_check": "We found no measurement of single hops in a film, or of H⁻'s, so only H⁺'s long-range diffusion was tested. For H⁺ in crystalline In₂O₃, HSE06's diffusivity at 450 °C was 6 times the measured one, within our bar of 30 times, but its activation energy was 44% (0.21 eV) too high, which misses our bar of 25%. In amorphous InGaZnO₄, HSE06's diffusivity (a geometric mean of eight cells) was off from four measured ones by a factor of 12 (from the logarithms' root mean square), within the bar of 30, being about 12 times too low at 100 °C and 19 times too high at 400. Its activation energy was 54% (0.44 eV) over the slope through those four, which misses the bar of 25%, and the other methods' were 46 to 68% over. The search was widened after the first comparison, in which HSE06 had a factor of 14 and 61%. The four are from one study, by way of a later paper's figure, of films rich in H whose ratio we took to be 1:1:1, and don't lie on one line: deuterium's slope up to 200 °C is 0.89 eV, and H's from 300 °C is 1.29. In crystalline ZnO, where we set no bar as measured slopes disagree, HSE06's diffusivity at 300 °C was about 85 times two measured ones, which traps may lower. Models of films' anneals and transistors' drift that were built on like calculations have missed their tests against measurements.", "cell": {"atoms": "In36 Ga36 O108", "side_Å": 13.14, "film's_density_g/cm³": 6.02}, "site": "cell 1, site 163, an O that was chosen at random, apart from its cell's others", "charges": [{"charge": "+1", "start": {"hydrogen_is": "a hydroxyl", "hydrogen": [{"nearest_O_Å": 0.98, "next_O_Å": 2.03, "between_those_O_Å": 2.9, "nearest_O's_metals": "In at 2.17 Å (5 O), In at 2.34 Å (6 O), In at 2.59 Å (7 O)", "Bader_charge_e": 0.61}]}, "search": "16 relaxations at neighbouring places, 33 NEBs and 18 saddles", "hops": [{"hop": "the proton moves to another O", "saddles_on_the_way": 4, "H_moves_Å": [4.72], "film's_change": {"furthest_move": "O by 0.58 Å", "move_over_0.5_Å": "1 O", "bonds_broken": "1 In–O and 1 Ga–O", "bonds_made": "1 In–O and 1 Ga–O"}, "saddle": {"its_unstable_mode_moves_most": "H", "hydrogen": [{"nearest_O_Å": 1.116, "next_O_Å": 1.35, "between_those_O_Å": 2.41, "nearest_O's_metals": "Ga at 1.96 Å (4 O), In at 2.24 Å (5 O), In at 2.24 Å (5 O)", "Bader_charge_e": 0.61}], "atoms_within_3.5_Å_of_the_moving_H_xyz": "H 0.00 0.00 0.00; O 0.98 -0.53 0.09; O -1.32 0.20 0.20; Ga 0.18 -2.19 -0.60; Ga -0.91 1.90 1.08; In 0.36 -1.07 2.18; O -0.04 2.53 -0.48; O -0.03 0.93 2.48; Ga -2.29 0.35 -1.35; O -0.95 0.39 -2.59; Ga 0.10 1.88 -2.19; O -0.39 -2.67 1.07; O 1.79 1.24 -2.41; In 3.09 -0.83 -0.57; O -1.33 -2.55 -1.57; O 1.86 -2.53 -1.16", "imaginary_wavenumber_cm⁻¹": 576}, "end": {"hydrogen_is": "a hydroxyl", "hydrogen": [{"nearest_O_Å": 0.998, "next_O_Å": 1.66, "between_those_O_Å": 2.65, "nearest_O's_metals": "In at 2.06 Å (5 O), In at 2.16 Å (5 O)", "Bader_charge_e": 0.62}]}, "end_over_the_start_eV": {"r²SCAN": -0.04, "HSE06": -0.06, "DD-PBE0": -0.07, "HISS": -0.1, "HSE06, relaxed": -0.07}, "barrier_eV": {"r²SCAN": 1.13, "HSE06": 1.12, "DD-PBE0": 1.13, "HISS": 1.2, "HSE06, relaxed": 1.1}, "barrier's_range_across_methods": {"eV": 0.09, "percent_of_their_mean": 8}, "zero-point_change_eV": -0.09, "rates": {"100 °C": {"prefactor_THz": 110.0, "log10_of_the_rate_per_second": {"r²SCAN": -1.2, "HSE06": -1.0, "DD-PBE0": -1.2, "HISS": -2.1, "HSE06, relaxed": -0.9}, "range_in_decades": 1.3, "H's_rate_over_D's": 3.1}, "250 °C": {"prefactor_THz": 49.0, "log10_of_the_rate_per_second": {"r²SCAN": 2.8, "HSE06": 2.9, "DD-PBE0": 2.8, "HISS": 2.2, "HSE06, relaxed": 3.1}, "range_in_decades": 0.9, "H's_rate_over_D's": 2.3}, "400 °C": {"prefactor_THz": 31.0, "log10_of_the_rate_per_second": {"r²SCAN": 5.1, "HSE06": 5.1, "DD-PBE0": 5.0, "HISS": 4.5, "HSE06, relaxed": 5.2}, "range_in_decades": 0.7, "H's_rate_over_D's": 2.0}}}, {"hop": "the proton moves to another O", "saddles_on_the_way": 2, "at_the_highest": "H turns on its O", "H_moves_Å": [2.77], "film's_change": {"furthest_move": "Ga by 1.08 Å", "move_over_0.5_Å": "1 Ga and 1 O", "bonds_broken": "2 Ga–O", "bonds_made": "1 In–O and 1 Ga–O"}, "saddle": {"its_unstable_mode_moves_most": "H", "hydrogen": [{"nearest_O_Å": 0.969, "next_O_Å": 2.2, "between_those_O_Å": 2.95, "nearest_O's_metals": "Ga at 1.89 Å (4 O), Ga at 2.12 Å (5 O)", "Bader_charge_e": 0.59}], "atoms_within_3.5_Å_of_the_moving_H_xyz": "H 0.00 0.00 0.00; O 0.56 -0.15 -0.77; O -1.02 1.78 0.79; Ga -0.44 0.18 -2.34; Ga 2.26 0.97 -0.18; In -1.64 0.25 1.92; O 1.90 0.58 1.61; O -1.33 -1.74 1.32; O -1.22 1.85 -2.11; O -3.12 0.23 0.05; In 2.46 -1.42 1.48; O 1.56 -2.80 0.24; O 3.13 -0.65 -0.56; Ga 2.02 -2.14 -1.40; O -1.81 -1.00 -2.60; O 1.99 2.25 -1.43; In -2.84 -1.66 -0.83; Ga -2.84 1.72 -1.01", "imaginary_wavenumber_cm⁻¹": 407}, "end": {"hydrogen_is": "a hydroxyl", "hydrogen": [{"nearest_O_Å": 1.079, "next_O_Å": 1.4, "between_those_O_Å": 2.47, "nearest_O's_metals": "Ga at 1.86 Å (4 O), Ga at 1.99 Å (5 O)", "Bader_charge_e": 0.63}]}, "end_over_the_start_eV": {"r²SCAN": 1.09, "HSE06": 1.04, "DD-PBE0": 1.05, "HISS": 1.08, "HSE06, relaxed": 1.03}, "barrier_eV": {"r²SCAN": 1.37, "HSE06": 1.37, "DD-PBE0": 1.37, "HISS": 1.43, "HSE06, relaxed": 1.36}, "barrier's_range_across_methods": {"eV": 0.08, "percent_of_their_mean": 6}, "zero-point_change_eV": -0.02, "rates": {"100 °C": {"prefactor_THz": 33.0, "log10_of_the_rate_per_second": {"r²SCAN": -5.0, "HSE06": -4.9, "DD-PBE0": -5.0, "HISS": -5.9, "HSE06, relaxed": -4.8}, "range_in_decades": 1.1, "H's_rate_over_D's": 1.4}, "250 °C": {"prefactor_THz": 33.0, "log10_of_the_rate_per_second": {"r²SCAN": 0.3, "HSE06": 0.3, "DD-PBE0": 0.3, "HISS": -0.3, "HSE06, relaxed": 0.5}, "range_in_decades": 0.8, "H's_rate_over_D's": 1.3}, "400 °C": {"prefactor_THz": 33.0, "log10_of_the_rate_per_second": {"r²SCAN": 3.3, "HSE06": 3.3, "DD-PBE0": 3.2, "HISS": 2.8, "HSE06, relaxed": 3.4}, "range_in_decades": 0.6, "H's_rate_over_D's": 1.3}}}, {"hop": "the proton moves to another O", "saddles_on_the_way": 3, "H_moves_Å": [3.13], "film's_change": {"furthest_move": "O by 0.42 Å", "bonds_broken": "1 In–O", "bonds_made": "1 In–O and 1 Ga–O"}, "saddle": {"its_unstable_mode_moves_most": "H", "hydrogen": [{"nearest_O_Å": 1.166, "next_O_Å": 1.32, "between_those_O_Å": 2.48, "nearest_O's_metals": "Ga at 1.91 Å (4 O), In at 2.25 Å (6 O), In at 2.27 Å (5 O)", "Bader_charge_e": 0.62}], "atoms_within_3.5_Å_of_the_moving_H_xyz": "H 0.00 0.00 0.00; O 0.31 -0.93 -0.63; O -0.15 1.15 0.63; Ga 2.02 -0.71 0.19; Ga -0.88 1.80 -0.96; O -2.19 0.56 -1.25; O 1.36 -1.31 1.78; O 0.62 1.79 -1.99; In -0.74 -2.83 0.05; O 2.85 0.84 0.92; Ga 0.70 2.62 1.52; In -3.13 -0.02 0.55; In 0.19 -1.95 -2.64; O -2.48 -2.03 0.81; O -1.53 -0.23 2.94", "imaginary_wavenumber_cm⁻¹": 889}, "end": {"hydrogen_is": "a hydroxyl", "hydrogen": [{"nearest_O_Å": 1.0, "next_O_Å": 1.65, "between_those_O_Å": 2.65, "nearest_O's_metals": "Ga at 2.08 Å (5 O), In at 2.17 Å (6 O), In at 2.21 Å (5 O)", "Bader_charge_e": 0.62}]}, "end_over_the_start_eV": {"r²SCAN": 0.84, "HSE06": 0.83, "DD-PBE0": 0.83, "HISS": 0.87, "HSE06, relaxed": 0.82}, "barrier_eV": {"r²SCAN": 1.65, "HSE06": 1.65, "DD-PBE0": 1.67, "HISS": 1.71, "HSE06, relaxed": 1.64}, "barrier's_range_across_methods": {"eV": 0.07, "percent_of_their_mean": 4}, "zero-point_change_eV": -0.09, "rates": {"100 °C": {"prefactor_THz": 90.0, "log10_of_the_rate_per_second": {"r²SCAN": -8.3, "HSE06": -8.4, "DD-PBE0": -8.5, "HISS": -9.2, "HSE06, relaxed": -8.2}, "range_in_decades": 1.0, "H's_rate_over_D's": 4.4}, "250 °C": {"prefactor_THz": 31.0, "log10_of_the_rate_per_second": {"r²SCAN": -2.4, "HSE06": -2.4, "DD-PBE0": -2.6, "HISS": -3.0, "HSE06, relaxed": -2.3}, "range_in_decades": 0.7, "H's_rate_over_D's": 2.9}, "400 °C": {"prefactor_THz": 18.0, "log10_of_the_rate_per_second": {"r²SCAN": 0.9, "HSE06": 0.9, "DD-PBE0": 0.8, "HISS": 0.4, "HSE06, relaxed": 1.0}, "range_in_decades": 0.5, "H's_rate_over_D's": 2.3}}}]}, {"charge": "−1", "start": {"hydrogen_is": "H on metal", "hydrogen": [{"nearest_O_Å": 2.472, "its_metals": "Ga at 1.76 Å (4 O), In at 1.98 Å (4 O)", "Bader_charge_e": -0.48}]}, "search": "41 relaxations at neighbouring places, 20 NEBs and 24 saddles", "ionising": "It can give electrons to the conduction band, as it becomes a hydroxyl. In r²SCAN the lowest such way found has its top 1.06 eV over the start. That is only an upper bound, and has no rate, since the band lies well over its true edge at this k-point.", "hops": [{"hop": "H moves among the metals", "saddles_on_the_way": 3, "H_moves_Å": [4.01], "film's_change": {"furthest_move": "O by 1.23 Å", "move_over_0.5_Å": "6 O, 4 In and 2 Ga", "bonds_broken": "5 In–O and 2 Ga–O", "bonds_made": "5 In–O and 2 Ga–O"}, "saddle": {"its_unstable_mode_moves_most": "H", "hydrogen": [{"nearest_O_Å": 2.288, "its_metals": "In at 1.74 Å (4 O)", "Bader_charge_e": -0.38}], "atoms_within_3.5_Å_of_the_moving_H_xyz": "H 0.00 0.00 0.00; In 0.11 -1.60 0.66; O -1.10 1.24 -1.57; O 1.84 1.39 0.04; Ga 0.55 2.06 -1.15; O -1.78 -1.01 1.52; O 1.45 -1.91 -1.10; In -0.41 -0.42 -2.66; O 1.35 0.63 -2.47; In 1.29 1.91 1.91; In 2.83 -0.18 -1.08; O 1.67 -1.51 2.27; O -1.36 -2.96 -0.08; O -0.59 1.92 2.64; Ga -2.80 1.52 -1.09", "imaginary_wavenumber_cm⁻¹": 230}, "end": {"hydrogen_is": "H on metal", "hydrogen": [{"nearest_O_Å": 2.415, "its_metals": "In at 1.84 Å (4 O), In at 1.86 Å (4 O)", "Bader_charge_e": -0.41}]}, "end_over_the_start_eV": {"r²SCAN": 0.27, "HSE06": 0.32, "DD-PBE0": 0.35, "HISS": 0.41, "HSE06, relaxed": 0.36}, "barrier_eV": {"r²SCAN": 0.7, "HSE06": 0.73, "DD-PBE0": 0.76, "HISS": 0.81, "HSE06, relaxed": 0.77}, "barrier's_range_across_methods": {"eV": 0.1, "percent_of_their_mean": 14}, "zero-point_change_eV": -0.04, "rates": {"100 °C": {"prefactor_THz": 5.6, "log10_of_the_rate_per_second": {"r²SCAN": 3.2, "HSE06": 2.8, "DD-PBE0": 2.5, "HISS": 1.8, "HSE06, relaxed": 2.4}, "range_in_decades": 1.4, "H's_rate_over_D's": 1.2}, "250 °C": {"prefactor_THz": 4.9, "log10_of_the_rate_per_second": {"r²SCAN": 5.9, "HSE06": 5.6, "DD-PBE0": 5.4, "HISS": 4.9, "HSE06, relaxed": 5.3}, "range_in_decades": 1.0, "H's_rate_over_D's": 1.1}, "400 °C": {"prefactor_THz": 4.7, "log10_of_the_rate_per_second": {"r²SCAN": 7.4, "HSE06": 7.2, "DD-PBE0": 7.0, "HISS": 6.6, "HSE06, relaxed": 6.9}, "range_in_decades": 0.8, "H's_rate_over_D's": 1.1}}}, {"hop": "H moves among the metals", "saddles_on_the_way": 3, "H_moves_Å": [2.73], "film's_change": {"furthest_move": "O by 2.06 Å", "move_over_0.5_Å": "6 O, 4 In and 2 Ga", "bonds_broken": "4 In–O and 3 Ga–O", "bonds_made": "5 In–O and 2 Ga–O"}, "saddle": {"its_unstable_mode_moves_most": "O", "hydrogen": [{"nearest_O_Å": 2.382, "its_metals": "In at 1.75 Å (4 O), In at 1.86 Å (4 O)", "Bader_charge_e": -0.4}], "moving_O's_metals": "Ga at 1.86 Å (5 O), In at 2.08 Å (6 O)", "atoms_within_3.5_Å_of_the_moving_O_xyz": "O 0.00 0.00 0.00; Ga 1.07 -1.37 0.66; In 1.07 1.67 0.64; O 1.80 0.00 1.88; H -2.26 1.04 0.92; O -0.36 -2.69 0.28; In -2.15 1.44 -0.89; O -0.45 2.65 -0.61; In 1.52 -0.70 -2.35; O -2.63 -0.55 -1.19; O 2.39 -1.58 -0.65; O 2.53 1.15 -1.09; O -0.21 -1.82 -2.38; In -1.66 0.55 2.49; In -2.47 -2.14 0.19; O -0.50 2.67 2.03", "imaginary_wavenumber_cm⁻¹": 162}, "end": {"hydrogen_is": "H on metal", "hydrogen": [{"nearest_O_Å": 2.244, "its_metals": "In at 1.73 Å (4 O)", "Bader_charge_e": -0.38}]}, "end_over_the_start_eV": {"r²SCAN": -0.04, "HSE06": -0.05, "DD-PBE0": -0.04, "HISS": -0.07, "HSE06, relaxed": -0.01}, "barrier_eV": {"r²SCAN": 0.73, "HSE06": 0.83, "DD-PBE0": 0.86, "HISS": 0.93, "HSE06, relaxed": 0.86}, "barrier's_range_across_methods": {"eV": 0.2, "percent_of_their_mean": 24}, "zero-point_change_eV": -0.02, "rates": {"100 °C": {"prefactor_THz": 3.5, "log10_of_the_rate_per_second": {"r²SCAN": 2.7, "HSE06": 1.4, "DD-PBE0": 1.0, "HISS": 0.0, "HSE06, relaxed": 1.0}, "range_in_decades": 2.7, "H's_rate_over_D's": 0.8}, "250 °C": {"prefactor_THz": 3.5, "log10_of_the_rate_per_second": {"r²SCAN": 5.5, "HSE06": 4.6, "DD-PBE0": 4.3, "HISS": 3.6, "HSE06, relaxed": 4.3}, "range_in_decades": 1.9, "H's_rate_over_D's": 0.9}, "400 °C": {"prefactor_THz": 3.6, "log10_of_the_rate_per_second": {"r²SCAN": 7.1, "HSE06": 6.4, "DD-PBE0": 6.1, "HISS": 5.6, "HSE06, relaxed": 6.1}, "range_in_decades": 1.5, "H's_rate_over_D's": 0.9}}}]}], "note_on_the_runs": "A run of rough relaxations has up to four, with the time of all and the steps of the longest.", "run_times": ["rough r²SCAN relaxations of a search, in our DFT code, 16 runs (181 atoms): 149 to 706 s each on 8 vCPUs (AMD EPYC).", "rough r²SCAN bands, with their saddles and descents, in our DFT code, 53 runs (181 atoms): 155 to 2,999 s each on 8 vCPUs (AMD EPYC).", "r²SCAN saddle search and single point, in our DFT code, 6 runs (181 atoms): 354 to 500 s each on 8 vCPUs (AMD EPYC).", "single points in HSE06, DD-PBE0, HISS, with the search for lower states, in our DFT code, 10 runs (181 atoms): 39 to 59 s each on one H200.", "HSE06 saddle search and single point, in our DFT code, 5 runs (181 atoms): 31 to 38 s each on one H200.", "r²SCAN relaxation and single point, in our DFT code, 5 runs (181 atoms): 243 to 329 s each on 8 vCPUs (AMD EPYC).", "HSE06 relaxation and single point, in our DFT code, 5 runs (181 atoms): 21 to 27 s each on one H200.", "the whole cell's rough r²SCAN force constants, by finite differences, in our DFT code, 7 runs (181 atoms): 200 to 571 s each on one H200."]}